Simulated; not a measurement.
{"formula": "Ba2LaRh4Sb3", "space_group": "P-4m2", "property": "electric field gradients and quadrupole couplings", "method": {"name": "r²SCAN", "program": "dft", "known_error": "In our tests on 74 crystals, none a known magnet or with a U, 83 quadrupole couplings lay typically 10% from the measured ones, but small ones can be far off, and in four salts with nearly degenerate d orbitals Fe's Mössbauer splittings were mostly 1.6 to 3 times too large."}, "notes": ["The gradients are for atoms at rest. Vzz is the tensor's principal value of largest size. A coupling is the size of eQVzz/h, for the isotope's tabulated quadrupole moment Q (Stone, IAEA, INDC(NDS)-0833, 2021). A site's number counts its element's sites in the structure's order.", "Spin–orbit coupling is left out, which can move the gradients at and beside Sb. In our tests it moved some heavy elements' by next to nothing, and Bi's in Bi₂Se₃ by over half.", "The gradients are those of the magnetic state, whose order, uneven filling of the orbitals or slight distortion can give a site a gradient or an asymmetry that the structure's symmetry forbids. Where it makes a site's atoms differ, the largest is given. An NQR line leaves out the hyperfine field of that order, which would split it.", "The remaining notes are on the crystal's structure and ground state.", "The magnetic orders were compared without spin–orbit coupling, which is strong on Rh, and can change which is lowest."], "caution": "Some of these results are doubtful; see the notes after them.", "structure": {"cell": {"a": 4.675, "c": 11.048}, "sites": [["Ba", "2g", 0, 0.5, 0.264], ["La", "1a", 0, 0, 0], ["Rh", "1c", 0.5, 0.5, 0.5], ["Rh", "1d", 0, 0, 0.5], ["Rh", "2g", 0, 0.5, 0.8621], ["Sb", "1b", 0.5, 0.5, 0], ["Sb", "2g", 0, 0.5, 0.6206]], "relaxed_in": "r²SCAN", "starting_structure": "a calculated one from the Alexandria database"}, "values": {"sites": {"Ba": {"Vzz_1e21_V_per_m2": -6.82, "asymmetry": 0.55, "isotope": "137Ba", "quadrupole_coupling_size_MHz": 38.9, "highest_NQR_line_MHz": 20.4}, "La": {"Vzz_1e21_V_per_m2": 24.4, "asymmetry": 0.0, "isotope": "139La", "quadrupole_coupling_size_MHz": 122, "highest_NQR_line_MHz": 26.1}, "Rh1": {"Vzz_1e21_V_per_m2": -2.78, "asymmetry": 0.0}, "Rh2": {"Vzz_1e21_V_per_m2": -3.2, "asymmetry": 0.0}, "Rh3": {"Vzz_1e21_V_per_m2": 20.9, "asymmetry": 0.39}, "Sb1": {"Vzz_1e21_V_per_m2": 7.32, "asymmetry": 0.0, "Vzz_axis": "along c", "isotope": "121Sb", "quadrupole_coupling_size_MHz": 96.1, "highest_NQR_line_MHz": 28.8}, "Sb2": {"Vzz_1e21_V_per_m2": -3.78, "asymmetry": 0.26, "Vzz_axis": "along c (towards a neighbouring Rh)", "isotope": "121Sb", "quadrupole_coupling_size_MHz": 49.7, "highest_NQR_line_MHz": 14.7}}}, "ground_state": {"method": "r²SCAN", "program": "dft", "energy_above_hull_meV_per_atom": 54, "magnetic_order": "ferromagnetic", "kind_of_order_is_decided_in_this_method": false}, "notes_on_the_results": {"notes": ["By Löwdin's projections, Sb1's p orbital along the axis of Vzz holds 1.18 electrons, and the two across it 1.18 each on average; Sb2's p orbital along the axis of Vzz holds 1.15 electrons, and the two across it 1.12 each on average. These counts move charge from anions to cations, so they compare only between sites with like neighbours, and to about 0.03 electron. In our tests an imbalance of under 0.2 electron followed the gradient poorly.", "At Ba, La, Rh1, Rh2 and Rh3, a coarser mesh of k-points may change the gradient by up to a quarter, or by 0.04 × 10²¹ V/m² where it is small.", "The remaining notes are on the crystal's structure and ground state.", "The magnetic order is undecided, since the lowest states are too close to rank with confidence. DFT often gives a metal weak moments that the real one lacks, so this one's may not be real."]}, "run_times": {"this_property": ["r²SCAN single point with electric field gradients, 2 runs (10 atoms, spin-polarised): 1.7 min (768 k-points) and 2.7 min (1,620 k-points) on 16 vCPUs (AMD EPYC).", "r²SCAN single point (10 atoms, 512 k-points, spin-polarised): 63 s on 16 vCPUs (AMD EPYC).", "Together these used 87 vCPU-minutes."]}}